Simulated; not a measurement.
{"formula": "Rb3Mo2Cl9", "space_group": "P6_3/mmc", "property": "infrared spectrum", "method": {"name": "r²SCAN+U+rVV10 (U = 2.7 eV on Mo), from the harmonic vibrations at Γ and the Born charges, with those charges from Berry phases, and with the electronic permittivity in HSE06", "program": "dft", "known_error": "In our tests of r²SCAN on 200 measured infrared and Raman lines of 41 crystals, half of the frequencies were within 1.6% and nine in ten within 7%, soft ones worst, but no intensity was compared with a measurement; none of those tests was on a magnet."}, "notes": ["By symmetry, the optical modes are 5A1g + 6E1g + 8E2g, seen in Raman spectra alone; 5A2u + 7E1u, seen in infrared spectra alone; and A1u + 2A2g + 6B1g + 2B1u + B2g + 5B2u + 6E2u, seen in neither.", "Only a few kinds of bond are examined in naming a mode's motion, so it may also stretch others.", "The magnetic order has less symmetry than the atoms, and the modes are averaged over its domains, so any splitting that it causes is left out.", "The lines are at their harmonic, transverse frequencies. Stability away from Γ wasn't calculated. Intensities are areas, averaged over directions and for a mole of the formula as it's written. A relative one has the largest as 100, and is null where symmetry forbids the line. Brackets give the direction of the field that is absorbed. Only the main shares of the kinetic energy are given.", "The remaining notes are on the crystal's structure and ground state.", "r²SCAN+U+rVV10 can choose the wrong magnetic order, or give one to a crystal that really has none."], "caution": "Some of these results are doubtful; see the notes after them.", "structure": {"cell": {"a": 7.033, "c": 17.808}, "sites": [["Rb", "2b", 0, 0, 0.25], ["Rb", "4f", "1/3", "2/3", 0.0692], ["Mo", "4f", "1/3", "2/3", 0.6617], ["Cl", "6h", 0.5024, 1.0048, 0.25], ["Cl", "12k", 0.1689, 0.3378, 0.5875]], "relaxed_in": "r²SCAN+U+rVV10 (U = 2.7 eV on Mo)", "starting_structure": "a measured one from the Crystallography Open Database"}, "values": {"infrared_active_lines": 12, "strongest_line_cm-1": 329, "its_intensity_km_per_mol": 546, "total_intensity_km_per_mol": 1320, "highest_polar_longitudinal_frequency_cm-1": 348, "lines": [{"frequency_cm-1": 20, "symmetry": "E2u", "relative_intensity": null, "raman_active": false, "kinetic_energy": "Cl 47%, Rb 42%", "motion": "turns Mo₂Cl₉ groups"}, {"frequency_cm-1": 28, "symmetry": "E2g", "relative_intensity": null, "raman_active": true, "kinetic_energy": "Cl 44%, Mo 30%, Rb 26%", "motion": "shifts Mo₂Cl₉ groups"}, {"frequency_cm-1": 38, "symmetry": "E1g", "relative_intensity": null, "raman_active": true, "kinetic_energy": "Cl 73%, Mo 18%", "motion": "turns Mo₂Cl₉ groups"}, {"frequency_cm-1": 40, "symmetry": "A2g", "relative_intensity": null, "raman_active": false, "kinetic_energy": "Cl 100%", "motion": "turns Mo₂Cl₉ groups"}, {"frequency_cm-1": 42, "symmetry": "B1g", "relative_intensity": null, "raman_active": false, "kinetic_energy": "Rb 62%, Cl 24%"}, {"frequency_cm-1": 53, "symmetry": "B1u", "relative_intensity": null, "raman_active": false, "kinetic_energy": "Cl 100%", "motion": "turns Mo₂Cl₉ groups"}, {"frequency_cm-1": 53, "symmetry": "A2u (∥ c)", "relative_intensity": 2, "raman_active": false, "kinetic_energy": "Rb 87%"}, {"frequency_cm-1": 53, "symmetry": "E1u (⊥ c)", "relative_intensity": 4, "raman_active": false, "kinetic_energy": "Rb 80%"}, {"frequency_cm-1": 58, "symmetry": "E1g", "relative_intensity": null, "raman_active": true, "kinetic_energy": "Rb 90%"}, {"frequency_cm-1": 58, "symmetry": "E2g", "relative_intensity": null, "raman_active": true, "kinetic_energy": "Rb 97%"}, {"frequency_cm-1": 59, "symmetry": "B2u", "relative_intensity": null, "raman_active": false, "kinetic_energy": "Rb 78%, Cl 17%"}, {"frequency_cm-1": 60, "symmetry": "B1g", "relative_intensity": null, "raman_active": false, "kinetic_energy": "Rb 78%"}, {"frequency_cm-1": 62, "symmetry": "A1g", "relative_intensity": null, "raman_active": true, "kinetic_energy": "Rb 98%"}, {"frequency_cm-1": 67, "symmetry": "E2u", "relative_intensity": null, "raman_active": false, "kinetic_energy": "Rb 57%, Cl 30%"}, {"frequency_cm-1": 68, "symmetry": "E2g", "relative_intensity": null, "raman_active": true, "kinetic_energy": "Rb 59%, Cl 34%"}, {"frequency_cm-1": 68, "symmetry": "B1g", "relative_intensity": null, "raman_active": false, "kinetic_energy": "Rb 59%, Cl 21%, Mo 20%"}, {"frequency_cm-1": 69, "symmetry": "A2u (∥ c)", "relative_intensity": 12, "raman_active": false, "kinetic_energy": "Rb 78%"}, {"frequency_cm-1": 70, "symmetry": "E1u (⊥ c)", "relative_intensity": 23, "raman_active": false, "kinetic_energy": "Rb 73%"}, {"frequency_cm-1": 75, "symmetry": "B2g", "relative_intensity": null, "raman_active": false, "kinetic_energy": "Cl 100%", "motion": "bends Mo₂Cl₉ groups"}, {"frequency_cm-1": 81, "symmetry": "E2g", "relative_intensity": null, "raman_active": true, "kinetic_energy": "Cl 79%, Rb 16%", "motion": "bends Mo₂Cl₉ groups"}, {"frequency_cm-1": 85, "symmetry": "A1u", "relative_intensity": null, "raman_active": false, "kinetic_energy": "Cl 100%", "motion": "bends Mo₂Cl₉ groups"}, {"frequency_cm-1": 91, "symmetry": "E1u (⊥ c)", "relative_intensity": 3, "raman_active": false, "kinetic_energy": "Cl 89%", "motion": "bends Mo₂Cl₉ groups"}, {"frequency_cm-1": 109, "symmetry": "A1g", "relative_intensity": null, "raman_active": true, "kinetic_energy": "Cl 56%, Mo 42%", "motion": "bends Mo₂Cl₉ groups"}, {"frequency_cm-1": 110, "symmetry": "B2u", "relative_intensity": null, "raman_active": false, "kinetic_energy": "Cl 41%, Mo 39%, Rb 21%", "motion": "bends Mo₂Cl₉ groups"}, {"frequency_cm-1": 122, "symmetry": "A2g", "relative_intensity": null, "raman_active": false, "kinetic_energy": "Cl 100%", "motion": "bends Mo₂Cl₉ groups"}, {"frequency_cm-1": 124, "symmetry": "E2u", "relative_intensity": null, "raman_active": false, "kinetic_energy": "Cl 90%", "motion": "bends Mo₂Cl₉ groups"}, {"frequency_cm-1": 124, "symmetry": "B1u", "relative_intensity": null, "raman_active": false, "kinetic_energy": "Cl 100%", "motion": "bends Mo₂Cl₉ groups"}, {"frequency_cm-1": 124, "symmetry": "E1g", "relative_intensity": null, "raman_active": true, "kinetic_energy": "Cl 76%, Mo 22%", "motion": "bends Mo₂Cl₉ groups"}, {"frequency_cm-1": 139, "symmetry": "E1u (⊥ c)", "relative_intensity": 2, "raman_active": false, "kinetic_energy": "Cl 96%", "motion": "bends Mo₂Cl₉ groups"}, {"frequency_cm-1": 145, "symmetry": "E2g", "relative_intensity": null, "raman_active": true, "kinetic_energy": "Cl 96%", "motion": "bends Mo₂Cl₉ groups"}, {"frequency_cm-1": 151, "symmetry": "E2u", "relative_intensity": null, "raman_active": false, "kinetic_energy": "Cl 72%, Mo 28%", "motion": "bends Mo₂Cl₉ groups"}, {"frequency_cm-1": 151, "symmetry": "E1g", "relative_intensity": null, "raman_active": true, "kinetic_energy": "Cl 81%, Mo 19%", "motion": "bends Mo₂Cl₉ groups"}, {"frequency_cm-1": 157, "symmetry": "A2u (∥ c)", "relative_intensity": 9, "raman_active": false, "kinetic_energy": "Cl 87%", "motion": "bends Mo₂Cl₉ groups"}, {"frequency_cm-1": 158, "symmetry": "E2g", "relative_intensity": null, "raman_active": true, "kinetic_energy": "Cl 89%", "motion": "bends Mo₂Cl₉ groups"}, {"frequency_cm-1": 159, "symmetry": "E1u (⊥ c)", "relative_intensity": 4, "raman_active": false, "kinetic_energy": "Cl 88%", "motion": "bends Mo₂Cl₉ groups"}, {"frequency_cm-1": 162, "symmetry": "B1g", "relative_intensity": null, "raman_active": false, "kinetic_energy": "Cl 93%", "motion": "bends Mo₂Cl₉ groups"}, {"frequency_cm-1": 168, "symmetry": "A1g", "relative_intensity": null, "raman_active": true, "kinetic_energy": "Cl 79%, Mo 21%", "motion": "bends Mo₂Cl₉ groups"}, {"frequency_cm-1": 169, "symmetry": "B2u", "relative_intensity": null, "raman_active": false, "kinetic_energy": "Cl 80%, Mo 18%", "motion": "bends Mo₂Cl₉ groups"}, {"frequency_cm-1": 202, "symmetry": "E1g", "relative_intensity": null, "raman_active": true, "kinetic_energy": "Cl 90%", "motion": "stretches Mo–Cl antisymmetrically"}, {"frequency_cm-1": 202, "symmetry": "E2u", "relative_intensity": null, "raman_active": false, "kinetic_energy": "Cl 90%", "motion": "stretches Mo–Cl antisymmetrically"}, {"frequency_cm-1": 243, "symmetry": "A2u (∥ c)", "relative_intensity": 27, "raman_active": false, "kinetic_energy": "Cl 73%, Mo 26%", "motion": "stretches Mo–Cl"}, {"frequency_cm-1": 255, "symmetry": "B1g", "relative_intensity": null, "raman_active": false, "kinetic_energy": "Cl 80%, Mo 20%", "motion": "stretches Mo–Cl"}, {"frequency_cm-1": 257, "symmetry": "E2g", "relative_intensity": null, "raman_active": true, "kinetic_energy": "Cl 94%", "motion": "stretches Mo–Cl"}, {"frequency_cm-1": 258, "symmetry": "E1u (⊥ c)", "relative_intensity": 10, "raman_active": false, "kinetic_energy": "Cl 93%", "motion": "stretches Mo–Cl"}, {"frequency_cm-1": 286, "symmetry": "A1g", "relative_intensity": null, "raman_active": true, "kinetic_energy": "Cl 91%", "motion": "stretches Mo–Cl symmetrically"}, {"frequency_cm-1": 286, "symmetry": "B2u", "relative_intensity": null, "raman_active": false, "kinetic_energy": "Cl 91%", "motion": "stretches Mo–Cl symmetrically"}, {"frequency_cm-1": 314, "symmetry": "E1g", "relative_intensity": null, "raman_active": true, "kinetic_energy": "Cl 70%, Mo 30%", "motion": "stretches Mo–Cl antisymmetrically"}, {"frequency_cm-1": 320, "symmetry": "E2u", "relative_intensity": null, "raman_active": false, "kinetic_energy": "Cl 71%, Mo 29%", "motion": "stretches Mo–Cl antisymmetrically"}, {"frequency_cm-1": 323, "symmetry": "E2g", "relative_intensity": null, "raman_active": true, "kinetic_energy": "Cl 61%, Mo 39%", "motion": "stretches Mo–Cl antisymmetrically"}, {"frequency_cm-1": 328, "symmetry": "A2u (∥ c)", "relative_intensity": 45, "raman_active": false, "kinetic_energy": "Cl 79%, Mo 21%", "motion": "stretches Mo–Cl symmetrically"}, {"frequency_cm-1": 329, "symmetry": "E1u (⊥ c)", "relative_intensity": 100, "raman_active": false, "kinetic_energy": "Cl 63%, Mo 37%", "motion": "stretches Mo–Cl antisymmetrically"}, {"frequency_cm-1": 348, "symmetry": "B2u", "relative_intensity": null, "raman_active": false, "kinetic_energy": "Cl 71%, Mo 29%", "motion": "stretches Mo–Cl symmetrically"}, {"frequency_cm-1": 348, "symmetry": "B1g", "relative_intensity": null, "raman_active": false, "kinetic_energy": "Cl 73%, Mo 26%", "motion": "stretches Mo–Cl symmetrically"}, {"frequency_cm-1": 351, "symmetry": "A1g", "relative_intensity": null, "raman_active": true, "kinetic_energy": "Cl 73%, Mo 27%", "motion": "stretches Mo–Cl symmetrically"}]}, "ground_state": {"method": "r²SCAN+U+rVV10", "program": "dft", "energy_above_hull_meV_per_atom": 0, "magnetic_order": "antiferromagnetic"}, "notes_on_the_results": {"notes": ["Those differ slightly, which adds to the error of any difference between the runs, and can by itself fail a check.", "The field's k-mesh was a little too coarse. So HSE06's response is corrected by half of the change that PBEsol+U shows from that mesh to a converged one, since HSE06's electronic permittivity changed by about that share in our tests. Uncorrected, the mean electronic permittivity is 3.01. In our tests HSE06's electronic permittivity was 5% below the measured one in MnO, and 7 to 25% below PBEsol+U's in four oxides.", "The Born charges, as means over directions and each element's atoms, are 1.28 for Rb, 2.38 for Mo and −0.95 for Cl. A line's dipole needn't follow from the mean Born charges, since their principal values run from −1.57 to −0.43 for Cl.", "The remaining notes are on the crystal's structure and ground state.", "A U works against bonds between atoms of Mo or W, and favours moments in their place. In this crystal, atoms of Mo or W have moments, and their polyhedra share edges or faces. Not all such neighbours really bond. But if these do, their moments, their couplings and the gap may be false, and a form with shorter bonds may be more stable.", "The gap in r²SCAN+U+rVV10 may be too narrow, but a U on Mo or W can also open a gap in a crystal that is really a metal."]}, "run_times": {"this_property": ["r²SCAN+U+rVV10 finite-difference Γ-point phonons with their ground state (56 atoms, 8 k-points, spin-polarised): 17 min on 16 vCPUs (AMD EPYC).", "r²SCAN+U+rVV10 single point with Berry-phase polarisation, 29 runs (56 atoms, 16 k-points, spin-polarised): 22 to 98 s each on 16 vCPUs (AMD EPYC), summing to 36 min.", "HSE06 single point (56 atoms, 2 k-points, spin-polarised): 47 s on 16 vCPUs (AMD EPYC).", "HSE06 DFPT permittivity and Born charges with their ground state (56 atoms, 2 k-points, spin-polarised): 90 min on 32 vCPUs (AMD EPYC).", "PBEsol+U single point, 2 runs (56 atoms, spin-polarised): 18 s (8 k-points) and 30 s (36 k-points) on 16 vCPUs (AMD EPYC).", "PBEsol+U single point with band energies, 2 runs (56 atoms, 36 k-points, spin-polarised): 83 s (bands at 29 k-points) and 86 s (bands at 28 k-points) on 16 vCPUs (AMD EPYC).", "PBEsol+U DFPT permittivity and Born charges with their ground state (56 atoms, 2 k-points, spin-polarised): 5.3 min on 16 vCPUs (AMD EPYC).", "PBEsol+U DFPT permittivity and Born charges with their ground state (56 atoms, 8 k-points, further k-points of its own for the field's response, spin-polarised): 3.4 min on 16 vCPUs (AMD EPYC).", "Together these used 66 vCPU-hours."]}}